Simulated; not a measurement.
{"formula": "SrSn2Se4", "space_group": "Fdd2", "property": "relaxed structure and ground state", "method": {"name": "r²SCAN", "program": "dft", "spin_orbit_shift_from": {"band gap": "r²SCAN+SOC", "formation energy": "r²SCAN+SOC"}, "in_general": "The crystal is relaxed with density functional theory in a plane-wave PAW code, using r²SCAN, a meta-GGA functional, with spin. DFT starts from a learned potential's guess (PET-MAD or PET-OMat) where that lies near the starting structure, and from the starting structure too where the guess goes far. A few collinear magnetic orders are tried wherever a moment survives, and the relaxation keeps the starting symmetry unless such an order lowers it. All this is at 0 K, for perfectly ordered crystals, without zero-point energy, spin–orbit coupling, a Hubbard U or long-range dispersion forces."}, "structure": {"cell": {"a": 21.366, "b": 21.292, "c": 15.376}, "sites": [["Sr", "8a", 0, 0, 0], ["Sr", "8a", 0, 0, 0.4739], ["Sr", "16b", 0.0036, 0.2464, 0.9921], ["Sn", "16b", 0.0567, 0.1253, 0.1911], ["Sn", "16b", 0.0798, 0.3759, 0.2783], ["Sn", "16b", 0.1051, 0.3749, 0.7813], ["Sn", "16b", 0.1147, 0.1251, 0.7547], ["Se", "16b", 0.0364, 0.3748, 0.5905], ["Se", "16b", 0.0303, 0.1224, 0.8721], ["Se", "16b", 0.0163, 0.1266, 0.3464], ["Se", "16b", 0.0282, 0.3771, 0.0733], ["Se", "16b", 0.1108, 0.2211, 0.6551], ["Se", "16b", 0.1121, 0.0307, 0.6525], ["Se", "16b", 0.1206, 0.2195, 0.1404], ["Se", "16b", 0.121, 0.0309, 0.1413]], "relaxed_in": "r²SCAN", "starting_structure": "a measured one from the Crystallography Open Database", "before_relaxation": {"space_group": "Fdd2", "cell": {"a": 21.892, "b": 21.893, "c": 13.547}, "sites": [["Sr", "8a", 0, 0, 0], ["Sr", "8a", 0, 0, 0.4948], ["Sr", "16b", 0.0018, 0.2473, 0.9958], ["Sn", "16b", 0.0683, 0.1254, 0.2067], ["Sn", "16b", 0.0741, 0.3748, 0.2785], ["Sn", "16b", 0.1127, 0.3761, 0.7489], ["Sn", "16b", 0.114, 0.1246, 0.7488], ["Se", "16b", 0.0317, 0.3755, 0.6107], ["Se", "16b", 0.0337, 0.1231, 0.8794], ["Se", "16b", 0.0359, 0.127, 0.3844], ["Se", "16b", 0.0369, 0.3743, 0.0979], ["Se", "16b", 0.1205, 0.2153, 0.6332], ["Se", "16b", 0.121, 0.0355, 0.6299], ["Se", "16b", 0.1222, 0.2156, 0.1301], ["Se", "16b", 0.1227, 0.034, 0.1329]]}}, "values": {"volume_Å3_per_atom": 31.23, "density_g_per_cm3": 4.87, "formation_energy_eV_per_atom": -0.96, "cohesive_energy_eV_per_atom": 3.59, "band_gap_eV": 1.57, "least_direct_gap_eV": 1.6, "formation_energy_with_spin_orbit_eV_per_atom": -0.955, "band_gap_with_spin_orbit_eV": 1.55, "magnetic_order": "none"}, "measured": ["The calculation began from the structure of COD 4000406 (Assoud et al., Chemistry of Materials, 2004, doi:10.1021/cm0499242)."], "notes_on_the_results": {"notes": ["Relaxed SrSn₂Se₄: space group Fdd2, 56 atoms in the primitive cell, 31.23 Å³ per atom, 4.87 g/cm³", "Neighbours: Sr1 has 8 Se at 3.11 to 3.44 Å [SrSe₈ triangular dodecahedron]. Sr2 and Sr3 have 8 Se at 3.09 to 3.70 Å. Sn1 and Sn4 have 4 Se at 2.52 to 2.56 Å [SnSe₄ tetrahedron, angles 104 to 118°]. Sn2 and Sn3 have 4 Se (3 at 2.76 to 2.89 and 1 at 3.28 to 3.34 Å) [SnSe₄, with angles of 85 to 135°; more Se from 3.75 Å]. Se1 and Se4 have 2 Sn (1 at 2.52 and 1 at 3.28 to 3.34 Å) and 2 Sr at 3.09 to 3.11 Å. Se2, Se3 and Se7 have 2 Sn at 2.54 to 2.84 Å (80 to 103° apart) and 2 Sr at 3.27 to 3.54 Å. Se5 and Se8 have 2 Sn (1 at 2.55 to 2.56 and 1 at 2.87 to 2.89 Å) (80° apart) and 2 Sr at 3.22 to 3.57 Å. Se6 has 2 Sn at 2.55 and 2.83 Å (81° apart) and 2 Sr at 3.27 and 3.70 Å. The shortest Sn–Sn distance is 3.49 Å and Sr–Sn 3.93 Å.", "DFT ends in this structure both from the starting structure and from a learned potential's guess.", "Formation energy: −0.960 eV per atom, from fcc Sr (space group Fm-3m, ferromagnetic in r²SCAN, unlike the real metal; the moments lower it by about 8 meV per atom), grey Sn (space group Fd-3m) and trigonal Se (space group P3_121).", "Magnetism: no moments survive from a start with parallel spins.", "Band gap (r²SCAN): 1.57 eV, indirect, from a point near k = (0.28, 0, 0.31) to a point near k = (0, 0, 0.36). At their nearest, the two edges' k-points lie 0.08 Å⁻¹ apart. The least direct gap is 1.60 eV, at a point near k = (0.1, 0.04, 0.27). Here k is in the reciprocal axes of the conventional cell.", "Band gap in r²SCAN, with spin–orbit coupling: 1.55 eV, against 1.57 eV without it. With it the least direct gap is 1.58 eV.", "In r²SCAN the coupling raises the formation energy by 0.005 eV per atom, to −0.955."]}, "run_times": {"this_calculation": ["The learned potential PET-MAD, first guess at the structure, which DFT may not use (56 atoms): 29 s on 4 vCPUs (AMD EPYC).", "r²SCAN single point, 3 runs (56 atoms): from 37 s to 1.7 min (both of those: 2×2×2 k-mesh, spin-polarised) on 16 vCPUs (AMD EPYC), summing to 3.4 min.", "r²SCAN single point (56 atoms, 4 k-points): 39 s on 4 vCPUs (AMD EPYC).", "r²SCAN relaxation, 3 runs (56 atoms, 2×2×2 k-mesh): from 22 s (2 steps) to 2.1 min (9 steps) on 16 vCPUs, summing to 4.2 min.", "r²SCAN single point with band energies, 4 runs (56 atoms, 2×2×2 k-mesh): from 80 s (bands at 13 k-points) to 3.0 min (bands at 39 k-points) on 16 vCPUs, summing to 9.4 min.", "r²SCAN+SOC single point with band energies (56 atoms, 4 k-points, bands at 10 k-points): 8.6 min on 16 vCPUs (Intel Xeon).", "Together these used 6.9 vCPU-hours."]}}